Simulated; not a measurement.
{"formula": "Cr2NiB2", "space_group": "Immm", "property": "band gap", "method": {"name": "HSE06, without phonons or spin–orbit coupling", "program": "dft", "known_error": "In our tests on 44 magnetic insulators of 3d metals, HSE06 missed the measured gap, mostly an edge of absorption, by 0.7 eV on average, and was usually too wide."}, "notes": ["HSE06's band edges were sought on its k-mesh, at points where the ground state's bands lie at or near their edges, and where its own levels pointed to a narrower gap. So a place that symmetry doesn't fix is usually taken from those bands, and is only rough.", "HSE06 can open a false gap in a magnetic chalcogenide, pnictide or intermetallic compound of V, Cr, Fe, Co or Ni that is really a metal, or make a real gap far too wide: in one of our tests three times the measured one.", "Coordinates of k are in the reciprocal axes of the conventional cell.", "The remaining notes are on the crystal's structure and ground state.", "r²SCAN puts the magnetic metals Cr, Fe and Co too low in energy beside many of their compounds, so one that has been made can seem unstable, most of all where that element is among its competing phases.", "r²SCAN can choose the wrong magnetic order, or give one to a crystal that really has none."], "caution": "The crystal's structure or ground state is in some doubt; see the notes after the results.", "values": {"band_gap_eV": 0.76, "gap_type": "indirect", "valence_top_at": "near k = (0, 0.15, 0)", "conduction_bottom_at": "near k = (0.33, 0, 1)", "least_direct_gap_eV": 1.16, "least_direct_gap_at": "near k = (0.11, 0, 1)"}, "structure": {"cell": {"a": 2.968, "b": 4.452, "c": 6.874}, "sites": [["Cr", "4i", 0, 0, 0.2989], ["Ni", "2b", 0, 0.5, 0.5], ["B", "4g", 0, 0.3065, 0]], "relaxed_in": "r²SCAN", "starting_structure": "a guess, made by putting other elements into another crystal's structure, and relaxing or resizing it with learned potentials"}, "ground_state": {"method": "r²SCAN", "program": "dft", "energy_above_hull_meV_per_atom": 7, "band_gap_eV": 0.29, "magnetic_order": "antiferromagnetic"}, "notes_on_the_results": {"notes": ["The remaining notes are on the crystal's structure and ground state.", "Learned potentials relaxed some other structures of this formula and put them higher, and DFT didn't calculate them, so one may still be lower.", "Calculated moments can open a gap as narrow as this crystal's in one that is really a metal, as r²SCAN's do in TaSe₂, though a real gap may also be wider."]}, "run_times": {"this_property": ["HSE06 single point with band energies (5 atoms, 135 k-points, bands at 12 k-points, spin-polarised): 17 s on 16 vCPUs (AMD EPYC).", "HSE06 single point (5 atoms, 135 k-points, spin-polarised): 34 s on 16 vCPUs (AMD EPYC).", "Together these used 14 vCPU-minutes."]}}